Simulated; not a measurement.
{"formula": "CaIr2Zn2B", "space_group": "P4/mmm", "property": "Bader charges", "method": {"name": "r²SCAN, with Bader's analysis of the density", "program": "our DFT code", "known_error": "In our tests on over 100 crystals, our DFT code's and VASP's mean charges of an element differed by 0.01 e in the median, and by about 0.3 e at most, in perchlorates, where our DFT code's match a calculation with all the electrons."}, "notes": ["A Bader charge is not an oxidation state: in a salt it's usually smaller, and in an alloy it also counts how the atoms share the space.", "Our own script averages the atoms' charges, and gives any maximum of the density on a bond between two like atoms of a non-metal or metalloid to those atoms.", "Electrons between the atoms, as in an electride, count as an atom's unless the density has a maximum there.", "The values leave out spin–orbit coupling."], "values": {"mean_charges_e": {"Ca": 1.44, "Ir": -0.73, "Zn": 0.05, "B": -0.08}, "mean_basin_volumes_Å3": {"Ca": 13.6, "Ir": 20.4, "Zn": 16.3, "B": 8.2}}, "structure": {"cell": {"a": 4.121, "c": 5.612}, "sites": [["Ca", "1a", 0, 0, 0], ["Ir", "2e", 0, 0.5, 0.5], ["Zn", "2h", 0.5, 0.5, 0.2173], ["B", "1b", 0, 0, 0.5]], "relaxed_in": "r²SCAN", "starting_structure": "a calculated one from the Alexandria database"}, "ground_state": {"method": "r²SCAN", "program": "our DFT code", "energy_above_hull_meV_per_atom": 38, "magnetic_order": "none"}, "run_times": {"this_property": ["Our DFT code, r²SCAN single point with Bader charges (6 atoms, 864 k-points): 39 s on 4 vCPUs (Intel Xeon)."]}}